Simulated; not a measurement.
{"formula": "C11H9AuCl3N", "space_group": "P-1", "property": "band gap", "method": {"name": "HSE06, without phonons or spin–orbit coupling, but for the values that name the coupling", "program": "dft", "known_error": ""}, "notes": ["The change that spin–orbit coupling makes to the gap is from HSE06 made self-consistent with it.", "Coordinates of k are in the reciprocal axes of the conventional cell."], "values": {"band_gap_eV": 2.62, "gap_type": "direct", "valence_top_at": "zone-boundary point k = (0, 0.5, 0.5)", "conduction_bottom_at": "zone-boundary point k = (0, 0.5, 0.5)", "least_direct_gap_eV": 2.62, "band_gap_with_spin_orbit_eV": 2.67, "least_direct_gap_with_spin_orbit_eV": 2.67}, "structure": {"cell": {"a": 7.923, "b": 9.186, "c": 9.906, "alpha": 65.62, "beta": 82.87, "gamma": 68.61}, "sites": [["N", "2i", 0.0448, 0.3247, 0.2856], ["H", "2i", -0.0006, 0.7123, 0.2578], ["H", "2i", 0.1892, 0.5223, 0.9665], ["H", "2i", 0.2736, 0.1075, 0.3489], ["H", "2i", 0.3209, 0.5578, 0.3494], ["H", "2i", 0.2968, 0.2816, 0.6588], ["H", "2i", 0.2979, 0.8662, 0.015], ["H", "2i", 0.399, 0.9009, 0.2227], ["H", "2i", 0.464, 0.2498, 0.3888], ["H", "2i", 0.4967, 0.3471, 0.0772], ["Au", "2i", 0.101, 0.8228, 0.7051], ["C", "2i", 0.0363, 0.5075, 0.7424], ["C", "2i", 0.0638, 0.5777, 0.2815], ["C", "2i", 0.22, 0.2413, 0.3292], ["C", "2i", 0.2232, 0.4155, 0.8029], ["C", "2i", 0.2435, 0.4919, 0.3303], ["C", "2i", 0.2812, 0.4346, 0.9206], ["C", "2i", 0.3238, 0.3217, 0.3521], ["C", "2i", 0.3406, 0.2952, 0.7509], ["C", "2i", 0.4312, 0.7868, 0.0667], ["C", "2i", 0.4535, 0.334, 0.9845], ["C", "2i", 0.4884, 0.8059, 0.1836], ["Cl", "2i", 0.0403, 0.1385, 0.0898], ["Cl", "2i", 0.232, 0.7878, 0.4941], ["Cl", "2i", 0.2617, 0.9903, 0.6904]], "relaxed_in": "r²SCAN+rVV10", "starting_structure": "a measured one from the Crystallography Open Database"}, "ground_state": {"method": "r²SCAN+rVV10", "program": "dft", "energy_above_hull_meV_per_atom": 211, "band_gap_eV": 1.86, "band_gap_with_spin_orbit_eV": 1.9, "magnetic_order": "none"}, "notes_on_the_results": {"notes": ["The valence bands are as high at a point near k = (0.13, 0.4, 0.57), to within 0.01 eV.", "The remaining notes are on the crystal's structure and ground state.", "Its volume ends 6% smaller than in the measured structure from which it began. The calculation leaves out thermal and zero-point expansion."]}, "run_times": {"this_property": ["HSE06 single point with band energies (50 atoms, 18 k-points, bands at 7 k-points): 25 s on 32 vCPUs (AMD EPYC).", "HSE06 single point with band energies (50 atoms, 8 k-points, bands at 2 k-points): 32 s on 16 vCPUs (Intel Xeon).", "HSE06+SOC single point with band energies (50 atoms, 8 k-points, bands at 2 k-points): 87 s on 32 vCPUs (AMD EPYC).", "Together these used 68 vCPU-minutes."]}}